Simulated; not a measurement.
{"formula": "AcSAt", "space_group": "R-3m", "property": "one free layer's structure and bands, and the energy to peel it off the crystal", "method": {"name": "r²SCAN+rVV10, with HSE06 for the gap that is marked so", "program": "dft", "known_error": "In our tests its exfoliation energies lay within the wide scatter of measurements for three crystals and 35% under the one measurement for a fourth, the gaps of 11 monolayers were on average a fifth narrower than tunnelling spectra give on a substrate (which itself narrows them), and the ionisation energies of three dichalcogenides were within 0.15 eV of the usual values on a substrate, so that with the narrow gaps their affinities came out 0.4 to 0.6 eV too large, while wide-gap BN's ionisation energy was 1.5 eV too small. Those tests were all without HSE06."}, "notes": ["The layer's other figures leave out spin–orbit coupling.", "The layer was relaxed with about 14 Å of vacuum between its images, keeping its symmetry, and wasn't tested for distortions or unstable vibrations. Its cell is converged to about 0.3% by its stress, with any steps made between relaxations in fixed cells.", "The space group and the ground state are the bulk crystal's, as are the sizes of the errors in the later notes, though their warnings about the method hold for the layer too.", "The remaining notes are on the crystal's structure and ground state.", "Nearly all the compounds of At from which the hull is built are copies of like elements' compounds, so a missing competing phase is likelier than usual.", "Spin–orbit coupling, left out unless a result names it, is strong in At. In our r²SCAN tests it raised four astatides' formation energies by 0.2 eV per At atom, lowered KAtF₄'s by as much, and narrowed the astatides' gaps by up to 0.9 eV.", "The gap in r²SCAN+rVV10 is typically 20 to 30% too narrow, by our tests.", "With spin–orbit coupling a gap in r²SCAN+rVV10 is usually too narrow, so it needn't be nearer the real one than the gap without."], "caution": "Some of these results are doubtful; see the notes after them.", "values": {"exfoliation_energy_meV_per_Å2": 11.9, "exfoliation_energy_meV_per_atom": 41, "layer_band_gap_eV": 3.27, "layer_gap_is_direct": false, "layer_least_direct_gap_eV": 3.56, "layer_valence_top_at": "a point 0.2 of the way from Γ to K", "layer_conduction_bottom_at": "K", "layer_band_gap_hse06_eV": 3.85, "layer_band_gap_with_spin_orbit_eV": 2.8, "layer_ionisation_energy_eV": 6.47, "layer_electron_affinity_eV": 3.2, "layer_magnetic_order": "none", "layer_thickness_between_outermost_nuclei_Å": 8.09, "layer_strain_when_freed_percent": 0.0, "layer_spacing_in_the_crystal_Å": 11.38, "shortest_contact_between_layers_Å": 4.34}, "structure": {"free_layer": {"layer_group_in_its_standard_setting": "p-3m1", "cell": {"a": 4.896, "b": 4.896, "gamma": 120.0}, "columns": ["element", "x", "y", "height_Å"], "atoms": [["Ac", 0.6667, 0.3333, -1.88], ["Ac", 0.3333, 0.6667, 1.88], ["S", 0.3333, 0.6667, -1.097], ["S", 0.6667, 0.3333, 1.097], ["At", 0.0, 0.0, -4.043], ["At", 0.0, 0.0, 4.043]], "relaxed_in": "r²SCAN+rVV10"}, "bulk_crystal": {"cell": {"a": 4.896, "c": 34.127}, "sites": [["Ac", "6c", 0, 0, 0.1116], ["S", "6c", 0, 0, 0.1988], ["At", "6c", 0, 0, 0.3815]], "relaxed_in": "r²SCAN+rVV10", "starting_structure": "a guess, made by putting other elements into another crystal's structure, with its cell estimated from like compounds, by learned potentials and a fit to DFT's volumes"}}, "ground_state": {"method": "r²SCAN+rVV10", "program": "dft", "energy_above_hull_meV_per_atom": 19, "magnetic_order": "none"}, "notes_on_the_results": {"notes": ["Where the edges lie is less sure than the gap, since other valleys may come close.", "In HSE06, by the DFT code, at the same positions and without spin–orbit coupling, the layer's gap is 3.85 eV, indirect by 0.34 eV. The crystal's gap in HSE06 is 3.61 eV.", "In the DFT code's r²SCAN+rVV10, the layer's gap is 2.80 eV with spin–orbit coupling and 3.27 eV without.", "The shortest contact between the crystal's layers is At–At, which may be partly a chemical bond, unlike those in the van der Waals crystals of our tests.", "The remaining notes are on the crystal's structure and ground state.", "The crystal lies 19 meV per atom above another structure of this formula, one built by analogy with a form of LaSI, in space group P4/nmm."]}, "run_times": {"this_property": ["r²SCAN+rVV10 single point, 6 runs (6 atoms): from 17 s to 35 s (both of those: 75 k-points) on 4 vCPUs, summing to 2.7 min.", "r²SCAN+rVV10 relaxation in a fixed cell (6 atoms, 25 k-points, cell with vacuum, 2 steps): 22 s on 4 vCPUs (AMD EPYC).", "r²SCAN+rVV10 single point with band energies, 4 runs (6 atoms, 25 k-points, cell with vacuum): from 20 s to 70 s (both of those: bands at 35 k-points) on 4 vCPUs, summing to 2.9 min.", "HSE06 single point with band energies, 2 runs (6 atoms): 12 s (25 k-points, bands at 2 k-points) and 23 s (16 k-points, bands at 4 k-points, cell with vacuum) on 16 vCPUs (AMD EPYC).", "r²SCAN+rVV10+SOC single point with band energies, 2 runs (6 atoms, 16 k-points, cell with vacuum): 63 s (bands at 11 k-points) and 7.6 min (with a search for the band edges over many further k-points) on 16 vCPUs (Intel Xeon).", "Together these used 2.8 vCPU-hours."]}}